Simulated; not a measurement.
{"material": "P-6m2 WN(10-10) on P2₁3 CoSi(100)", "family": "joints between two conductors", "design": {"substrate": "CoSi", "film": "WN", "fit": 1}, "method": "One abrupt interface between two stoichiometric slabs in vacuum, at 0 K, with the film strained to the substrate. Indices are on the axes of each space group's standard setting. Each crystal was relaxed beforehand in r²SCAN+rVV10 in VASP. The learned potential PET-MAD ranked its faces and endings, and with D3 chose the arrangement, and but for magnetic metals and some other magnets set the film's thinning and inner displacements and each slab's far face, which DFT holds as they are. r²SCAN+rVV10 in our DFT code (PAW, 480 eV, dipole correction) relaxed up to 6 Å on each side of the interface, and the same atoms of each slab alone, for up to three pairs of endings. The values are those of the pair with the highest work of separation less the cost of its two cuts, which is the potential's less what the bare slabs gain in DFT.", "check_against_measurements": {"summary": "The works were compared with published values for 30 pairs. The 6 pairs of solid elements, whose values rest on estimated surface energies, were 0.27 J/m² off (root mean square), but the 24 of a metal on a carbide, nitride or boride, mostly measured as liquid drops and then raised by 28% (the median by which the solid metals' calculated surface energies exceed their liquids' measured surface tensions), were 1.3 J/m² too high on average, and their differences hardly beat predicting none (1.15 against 1.26 J/m²). The work functions of 41 faces, nearly all of elements, were 0.31 eV off, and 0.11 eV too low on average. Works between other compounds, and the distance, are unchecked. About a fifth of the library was added after this comparison: most of its magnets, ordered alloys and semimetals, every crystal of over 24 atoms, and those with Pr, Nd or a noble gas.", "properties": {"work of separation": {"bar": "missed, with an error in a change of 1.18 J/m², against a bar of 0.45 and 1.44 for predicting no change", "least_change_taken_as_resolved": "1.45 J/m²"}, "contact potential": {"bar": "missed, with an error in a change of 0.41 eV, against a bar of 0.30 and 0.82 for predicting no change", "least_change_taken_as_resolved": "0.45 eV"}}}, "warnings": ["Nothing tests how far the two crystals would react in time, or whether this interface could be grown. Other faces, endings or oxygen contents can give very different values."], "substrate": {"formula": "CoSi", "space_group": "P2_13", "lattice_lengths_A": [4.376, 4.376, 4.376], "face": "(100)", "cells_in_the_ending": 1, "outer_planes_before_relaxing": "CoSi, CoSi at 0.9 Å, CoSi at 2.2 Å", "on_the_relaxed_bare_face": "each element's outermost atom lies at a depth of 0.0 Å for Si and 0.0 Å for Co", "bare_work_function_eV": 4.6}, "film": {"formula": "WN", "space_group": "P-6m2", "lattice_lengths_A": [2.845, 2.845, 2.888], "face": "(10-10)", "cells_in_the_ending": 1, "outer_planes_before_relaxing": "N, W at 0.8 Å, N at 2.5 Å", "on_the_relaxed_bare_face": "each element's outermost atom lies at a depth of 0.0 Å for N and 0.8 Å for W", "note": "The lattice lengths are the unstrained crystal's, and the bare levels the strained film's.", "bare_work_function_eV": 5.01}, "fit": "5 cells of WN(10-10) on 2 of CoSi(100), with [2-423] along [011], in 38.3 Å² and 98 atoms; the film is strained by −2.7% and −4.2% in the plane and +3.8% along its normal", "values": {"work_of_separation_J_per_m2": 1.51, "shortest_distance_across_A": 1.86, "contact_potential_eV": 0.4}, "standard_errors": {}, "definitions": {"work_of_separation_J_per_m2": "The energy to part the interface into two relaxed slabs, with the film still strained.", "shortest_distance_across_A": "The shortest distance between an atom of the substrate and one of the film.", "contact_potential_eV": "The film's work function less the substrate's, on the bare faces that join."}, "search": ["the learned potential PET-MAD, with D3's dispersion, relaxed 32 placings, and has a work of separation of 1.38 J/m² for this one", "CoSi ends, before relaxing and in one cell of its face, in CoSi, CoSi at 0.9 Å, CoSi at 2.2 Å", "WN ends, before relaxing and in one cell of its face, in N, W at 0.8 Å, N at 2.5 Å"], "other_endings": [], "bonding": "shortest distance across 1.86 Å (N–Si, the film's atom first); contacts within 1.17 times their covalent radii and 0.7 Å of both atoms' shortest: N–Si 2.6 per nm² at 1.86 Å, N–Co 5.2 per nm² at 1.95–2.01 Å, W–Si 2.6 per nm² at 2.79 Å", "structure": {"cell_A": [[4.376, 4.376, 0.0], [-4.376, 4.376, 0.0], [0.0, 0.0, 38.4]], "symbols": "Co Si Si Co Co Si Si Co Co Si Si Co Co Si Si Co Co Si Si Co Co Si Si Co Co Si Si Co Co Si Si Co Co Si Si Co Co Si Si Co Co Si Si Co Co Si Si Co W N W N W N W N W N W N W N W N W N W N W N W N W N W N W N W N W N W N W N W N W N W N W N W N W N", "substrate_atoms": 48, "positions_from_the_learned_potential_A": [[0.47, 1.76, 7.06], [-1.71, 6.94, 7.0], [0.42, 3.94, 7.64], [-1.73, 4.79, 7.87], [1.74, 2.65, 9.15], [-0.41, 6.15, 9.14], [-2.61, 4.78, 9.95], [-0.46, 8.28, 10.03], [0.46, 1.72, 11.28], [-1.78, 6.97, 11.33], [0.41, 3.97, 12.14], [-1.73, 4.83, 12.19], [1.73, 2.64, 13.46], [-0.41, 6.15, 13.51], [-2.59, 4.78, 14.32], [-0.46, 8.29, 14.36], [0.46, 1.72, 15.62], [-1.77, 6.98, 15.68], [0.39, 3.97, 16.53], [-1.72, 4.84, 16.51], [1.75, 2.67, 17.75], [-0.39, 6.14, 17.99], [-2.68, 4.86, 18.56], [3.96, 3.97, 18.7], [0.47, 6.13, 7.06], [-1.71, 2.56, 7.0], [0.42, 8.32, 7.64], [2.64, 4.79, 7.87], [-2.64, 2.65, 9.15], [-0.41, 1.77, 9.14], [1.77, 4.78, 9.95], [-0.46, 3.9, 10.03], [0.46, 6.1, 11.28], [-1.78, 2.59, 11.33], [0.41, 8.34, 12.14], [2.64, 4.83, 12.19], [1.73, 7.02, 13.46], [-0.41, 1.78, 13.51], [1.78, 4.78, 14.32], [-0.45, 3.91, 14.37], [0.46, 6.08, 15.62], [-1.77, 2.59, 15.67], [0.4, 8.33, 16.5], [2.65, 4.84, 16.54], [1.71, 6.99, 17.73], [-0.42, 1.79, 17.92], [1.7, 4.8, 18.72], [-0.6, 3.88, 18.75], [0.3, 4.18, 31.4], [1.17, 2.43, 30.63], [-0.15, 2.87, 28.96], [0.73, 1.12, 28.06], [0.3, 4.18, 26.4], [1.17, 2.43, 25.52], [-0.14, 2.86, 23.85], [0.75, 1.1, 23.0], [0.28, 4.17, 21.35], [1.16, 2.42, 20.64], [2.92, 3.31, 31.4], [-0.58, 5.93, 30.63], [-1.9, 6.37, 28.96], [-1.02, 4.62, 28.06], [2.92, 3.3, 26.4], [-0.58, 5.93, 25.52], [-1.89, 6.36, 23.86], [-1.01, 4.61, 23.02], [2.9, 3.3, 21.34], [-0.57, 5.96, 20.66], [1.17, 6.81, 31.4], [2.05, 5.06, 30.63], [0.73, 5.49, 28.96], [1.61, 3.74, 28.06], [1.17, 6.81, 26.4], [2.05, 5.06, 25.52], [0.73, 5.5, 23.86], [1.61, 3.75, 23.03], [1.16, 6.83, 21.35], [2.0, 5.08, 20.52], [-0.58, 1.56, 31.4], [-4.08, 4.18, 30.63], [3.36, 4.62, 28.96], [-0.14, 7.24, 28.06], [-0.58, 1.55, 26.4], [-4.08, 4.18, 25.52], [3.36, 4.63, 23.85], [-0.15, 7.25, 23.03], [-0.58, 1.55, 21.33], [-4.14, 4.16, 20.53], [-2.33, 5.06, 31.4], [-1.45, 3.3, 30.63], [-2.77, 3.74, 28.96], [-1.89, 1.99, 28.06], [-2.33, 5.05, 26.4], [-1.45, 3.3, 25.52], [-2.76, 3.74, 23.85], [-1.89, 1.99, 23.0], [-2.33, 5.05, 21.29], [-1.4, 3.3, 20.53]], "relaxed_positions_A": [[0.47, 1.76, 7.06], [-1.71, 6.94, 7.0], [0.42, 3.94, 7.64], [-1.73, 4.79, 7.87], [1.74, 2.65, 9.15], [-0.41, 6.15, 9.14], [-2.61, 4.78, 9.95], [-0.46, 8.28, 10.03], [0.46, 1.72, 11.28], [-1.78, 6.97, 11.33], [0.41, 3.97, 12.14], [-1.73, 4.83, 12.19], [1.73, 2.64, 13.46], [-0.41, 6.15, 13.51], [-2.6, 4.79, 14.32], [-0.46, 8.3, 14.36], [0.45, 1.73, 15.65], [-1.78, 6.98, 15.69], [0.39, 3.98, 16.53], [-1.71, 4.83, 16.54], [1.72, 2.71, 17.79], [-0.41, 6.18, 17.98], [-2.73, 4.89, 18.57], [3.92, 3.99, 18.74], [0.47, 6.13, 7.06], [-1.71, 2.56, 7.0], [0.42, 8.32, 7.64], [2.64, 4.79, 7.87], [-2.64, 2.65, 9.15], [-0.41, 1.77, 9.14], [1.77, 4.78, 9.95], [-0.46, 3.9, 10.03], [0.46, 6.1, 11.28], [-1.78, 2.59, 11.33], [0.41, 8.34, 12.14], [2.64, 4.83, 12.19], [1.73, 7.02, 13.46], [-0.41, 1.78, 13.51], [1.78, 4.78, 14.32], [-0.45, 3.92, 14.37], [0.45, 6.09, 15.65], [-1.77, 2.59, 15.68], [0.39, 8.34, 16.5], [2.64, 4.84, 16.58], [1.71, 7.02, 17.75], [-0.43, 1.84, 17.94], [1.68, 4.84, 18.76], [-0.65, 3.95, 18.86], [0.3, 4.12, 31.48], [1.18, 2.37, 30.71], [-0.14, 2.81, 29.04], [0.73, 1.06, 28.14], [0.3, 4.12, 26.48], [1.18, 2.37, 25.6], [-0.13, 2.79, 23.91], [0.77, 1.03, 23.1], [0.27, 4.12, 21.41], [1.15, 2.36, 20.73], [2.93, 3.25, 31.48], [-0.57, 5.87, 30.71], [-1.89, 6.31, 29.04], [-1.02, 4.56, 28.14], [2.92, 3.25, 26.48], [-0.57, 5.87, 25.6], [-1.89, 6.31, 23.94], [-1.0, 4.55, 23.11], [2.9, 3.23, 21.4], [-0.56, 5.91, 20.74], [1.18, 6.75, 31.48], [2.05, 5.0, 30.71], [0.73, 5.44, 29.04], [1.61, 3.69, 28.14], [1.17, 6.75, 26.48], [2.05, 5.0, 25.6], [0.73, 5.44, 23.95], [1.62, 3.7, 23.11], [1.17, 6.78, 21.46], [1.98, 5.04, 20.58], [-0.57, 1.5, 31.48], [-4.08, 4.12, 30.71], [3.36, 4.56, 29.04], [-0.14, 7.19, 28.14], [-0.58, 1.5, 26.48], [-4.08, 4.12, 25.6], [3.37, 4.57, 23.94], [-0.16, 7.2, 23.12], [-0.58, 1.5, 21.45], [-4.13, 4.12, 20.56], [-2.33, 5.0, 31.48], [-1.45, 3.25, 30.71], [-2.77, 3.69, 29.04], [-1.89, 1.94, 28.14], [-2.33, 5.0, 26.48], [-1.45, 3.25, 25.6], [-2.76, 3.67, 23.95], [-1.91, 1.94, 23.11], [-2.34, 4.98, 21.33], [-1.41, 3.22, 20.58]], "largest_force_eV_per_A": 0.071}, "run_times": ["structure search with the learned potential PET-MAD and D3 (98 atoms): 147 s on 16 vCPUs (AMD EPYC).", "r²SCAN+rVV10 relaxation of a slab in our DFT code, 3 runs (48 to 98 atoms): 72 to 229 s each on 16 vCPUs (AMD EPYC, Intel Xeon).", "r²SCAN+rVV10 single point of a slab in our DFT code, 3 runs (48 to 98 atoms): 23 to 263 s each on 16 vCPUs (AMD EPYC, Intel Xeon)."]}